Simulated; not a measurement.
{"formula": "Zn4InGaO7", "space_group": "P6_3/mmc", "property": "surface energy and band edges", "of": {"face": "(1 1 -2 0)", "termination": "Zn4InGaO7, with Zn4InGaO7 at 1.64 Å beneath it as cut"}, "method": {"name": "r²SCAN on a slab, with HSE06 for the band edges that are marked so", "program": "dft", "known_error": "In our tests on ten faces, ionisation energies were on average 0.4 eV off in HSE06 and 0.8 in r²SCAN, and up to 1.1 and 1.7 too low (MgO), and seven faces' affinities 0.3 and 0.4 eV off on average, and up to 0.9 and 1.2; the surface energy is untested."}, "notes": ["The cut breaks 8.6 Zn–O (1.99 Å), 4.3 In–O (2.18 Å) and 2.1 Ga–O (1.89 Å) bonds per nm², for the two new faces together.", "The slab is bare and stoichiometric. A learned potential (PET-OMat) chose its cut and starting positions, from which r²SCAN relaxed it, with its middle held. A reconstruction may have been missed.", "The remaining notes are on the crystal's structure and ground state.", "The gap of an oxide of Zn, Cd, In or tetravalent Sn in r²SCAN is often half the real one."], "values": {"surface_energy_J_per_m2": 1.18, "ionisation_energy_eV": 6.08, "electron_affinity_eV": 4.54, "ionisation_energy_hse06_eV": 6.89, "electron_affinity_hse06_eV": 4.1, "gap_at_face_eV": 1.54, "tensile_surface_stress_averaged_over_directions_N_per_m": 0.4, "outer_atoms_move_out_from_slab_middle_A": {"Zn": {"least": -0.33, "greatest": -0.18}, "Ga": -0.09, "O": {"least": -0.09, "greatest": 0.12}, "In": -0.12}}, "structure": {"cell": {"a": 3.279, "c": 32.833}, "sites": [["Zn", "4e", 0, 0, 0.1713], ["Zn", "4f", "1/3", "2/3", 0.0928], ["In", "2a", 0, 0, 0], ["Ga", "2c", "1/3", "2/3", 0.25], ["O", "2b", 0, 0, 0.25], ["O", "4e", 0, 0, 0.1114], ["O", "4f", "1/3", "2/3", 0.0331], ["O", "4f", "1/3", "2/3", 0.19]], "relaxed_in": "r²SCAN", "starting_structure": "a calculated one from the Materials Project", "slab": {"atoms": 286, "thickness_A": 18.0, "surface_cell": {"a": 5.68, "b": 32.83, "gamma": 90.0}}}, "ground_state": {"method": "r²SCAN", "program": "dft", "energy_above_hull_meV_per_atom": 13, "magnetic_order": "none"}, "run_times": {"this_property": ["The learned potential PET-OMat, first guess at the structure, which DFT may not use (26 atoms): 7 s on 4 vCPUs (Intel Xeon).", "The learned potential PET-OMat, screening and relaxations of candidate slabs, 6 runs: from 10 s (at most 128 atoms) to 9.6 min (at most 200 atoms, 7 faces) on 16 vCPUs (AMD EPYC), summing to 19 min.", "r²SCAN relaxation in a fixed cell, 6 runs (cell with vacuum): from 28 s (52 atoms, 15 k-points, 5 steps) to 3.3 min (286 atoms, 3 k-points, 5 steps) on 16 vCPUs (AMD EPYC), summing to 9.2 min.", "r²SCAN single point, 17 runs: from 13 s (26 atoms, 578 k-points) to 13 min (156 atoms, 34 k-points, cell with vacuum) on 16 vCPUs (AMD EPYC), summing to 45 min.", "r²SCAN single point, 5 runs: from 10 s (26 atoms, 49 k-points) to 45 s (26 atoms, 108 k-points) on 4 vCPUs (AMD EPYC), summing to 2.4 min.", "r²SCAN single point with band energies, 3 runs (cell with vacuum): from 2.5 min (156 atoms, 9 k-points, bands at 16 k-points) to 6.5 min (286 atoms, 4 k-points, bands at 13 k-points) on 16 vCPUs (AMD EPYC), summing to 14 min.", "r²SCAN single point with band energies (26 atoms, 49 k-points, bands at 1 k-point): 11 s on 4 vCPUs (AMD EPYC).", "HSE06 single point (26 atoms, 49 k-points): 24 s on 16 vCPUs (AMD EPYC).", "HSE06 single point, 2 runs (cell with vacuum): 29 min (104 atoms, 5 k-points) and 5.8 h (182 atoms, 3 k-points) on 32 vCPUs.", "HSE06 single point (52 atoms, 12 k-points, cell with vacuum): 8.2 min on 16 vCPUs (AMD EPYC).", "Together these used 228 vCPU-hours.", "These runs were for 6 cuts of its faces together."]}}